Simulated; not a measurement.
{"formula": "KCuF3", "space_group": "I4/mcm", "property": "relaxed structure and ground state", "method": {"name": "vdW-DF-cx", "program": "VASP 6.6.1", "in_general": "The crystal is relaxed with density functional theory in VASP, a plane-wave PAW code, using vdW-DF-cx, a nonlocal van der Waals functional, with spin. DFT starts from a learned potential's guess (PET-MAD or PET-OMat) where that lies near the starting structure, and from the starting structure too where the guess goes far. A few collinear magnetic orders are tried wherever a moment survives, and the relaxation keeps the starting symmetry unless such an order lowers it. All this is at 0 K, for perfectly ordered crystals, without zero-point energy, spin–orbit coupling or a Hubbard U. VASP gives the energies, forces and stresses, and our own optimiser moves the atoms and the cell, with the stress corrected for the finite cutoff."}, "values": {"volume_Å3_per_atom": 13.0, "density_g_per_cm3": 4.08, "formation_energy_eV_per_atom": -2.154, "band_gap_eV": 0.0, "magnetic_order": "none"}, "structure": {"cell": {"a": 5.688, "c": 8.039}, "sites": [["K", "4a", 0, 0, 0.25], ["Cu", "4d", 0, 0.5, 0], ["F", "4b", 0, 0.5, 0.25], ["F", "8h", 0.2474, 0.7474, 0]], "relaxed_in": "vdW-DF-cx", "starting_structure": "a measured one from the Crystallography Open Database", "before_relaxation": {"space_group": "I4/mcm", "cell": {"a": 5.86, "c": 7.853}, "sites": [["K", "4a", 0, 0, 0.25], ["Cu", "4d", 0, 0.5, 0], ["F", "4b", 0, 0.5, 0.25], ["F", "8h", 0.223, 0.723, 0]]}}, "measured": ["Measured at an unlisted temperature: a = 5.860 Å and c = 7.853 Å (Physics and Chemistry of Minerals 23, 141, 1996; COD 9006349). The relaxed volume is 3.5% smaller. In the measured cell, the relaxed fractional coordinates put every atom within 0.21 Å of its measured place."], "notes_on_the_results": {"notes": ["Relaxed KCuF₃: space group I4/mcm, which is within 0.1 Å of space group Pm-3m, 10 atoms in the primitive cell, 13.00 Å³ per atom, 4.08 g/cm³", "Neighbours: K has 12 F at 2.84 Å [KF₁₂ cuboctahedron]. Cu has 6 F (2 at 1.99, 2 at 2.01 and 2 at 2.03 Å) [CuF₆ octahedron]. F1 has 2 Cu at 2.01 Å (180° apart) and 4 K at 2.84 Å. F2 has 2 Cu at 1.99 and 2.03 Å (180° apart) and 4 K at 2.84 Å. The shortest K–Cu distance is 3.48 Å.", "Formation energy: −2.154 eV per atom, from bcc K (space group Im-3m), fcc Cu (space group Fm-3m) and F₂ molecules.", "Magnetism: no moments.", "No state is clearly lower than this one, of those found from six collinear starts. On the structure relaxed from parallel spins, rougher runs with fewer k-points give the states these energies in meV per Cu, by the share of Cu–Cu pairs that are opposed: half at 4.02 Å (0.4 μB on Cu), −10.8; 1/3 at 4.02 Å (0.2 μB on Cu), −10.0; no moments, −1.5; parallel (0.5 μB on Cu), 0. With each relaxed and with the full k-points, this state lies 6.0 meV per Cu below parallel spins.", "Band gap (vdW-DF-cx): none, so it is a metal. The density of states at the Fermi level, averaged over about 0.1 eV, is 0.31 per eV per atom."]}, "run_times": {"this_calculation": ["VASP, vdW-DF-cx single point, 6 runs (10 atoms, light settings): from 28 s (5×5×5 k-mesh) to 7.5 min (128 k-points, spin-polarised) on 16 vCPUs (AMD EPYC), summing to 18 min.", "VASP, vdW-DF-cx single point, 5 runs (20 atoms, spin-polarised): from 99 s (64 k-points, light settings) to 10 min (192 k-points) on 32 vCPUs (AMD EPYC), summing to 30 min.", "The learned potential PET-OMat, finite-difference Hessian to precondition DFT's relaxation, 9 runs: from 8 s (10 atoms) to 14 s (20 atoms) on 4 vCPUs (AMD EPYC), summing to 1.7 min.", "VASP, vdW-DF-cx relaxation, 7 runs (10 atoms): from 3.3 min (7×7×7 k-mesh, 3 steps) to 54 min (8×8×8 k-mesh, spin-polarised, 3 steps) on 16 vCPUs (AMD EPYC), summing to 2.0 h.", "VASP, vdW-DF-cx relaxation, 5 runs (20 atoms, spin-polarised): from 13 min (72 k-points, 6 steps) to 34 min (72 k-points, 5 steps) on 32 vCPUs, summing to 1.9 h.", "VASP, vdW-DF-cx single point with band energies (10 atoms, 7×7×7 k-mesh, bands at 106 k-points): 2.6 min on 16 vCPUs (AMD EPYC).", "Together these used 113 vCPU-hours."]}}